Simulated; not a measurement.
{"film": "amorphous Y₂Si₂O₇", "guest": "Co", "method": "Plane-wave PAW DFT in our DFT code, at Γ, in fixed periodic cells with one added atom of the guest. Many starts were proposed by a learned potential, and r²SCAN found every structure here, with a cutoff of 330 eV, coarse grids and a held total spin. Energies are single points at those structures, with a free spin and the program's search for lower electronic states, in r²SCAN, r²SCAN+rVV10 and PBEsol at 570 eV, and in HSE06 and DD-PBE0 at 510 eV. (The cutoffs are smooth, and the program's warnings quote their upper ends, 10% higher.) Another method may prefer another site, spin or path than r²SCAN's. DD-PBE0 is PBE0 with 1/ε∞ of exact exchange, here 0.32. A full shell with a wide gap was tested for a magnetic state only in r²SCAN. There is no spin–orbit coupling, and no thermal or zero-point term. A cell's highest filled and lowest empty Kohn–Sham levels are given where they lie at the guest, shifted for its images, which can put them outside the gap.", "cells": "The film is modelled by 5 periodic cells, with no surface, which were chosen from 8 for a low energy and a wide gap. They were quenched from the melt, with springs to keep hot anions from pairing: 5 by the learned potential NEP89, under 1 GPa, at a median of about 9 K/ps. The learned potential PET-MAD-S 1.6 then annealed each briefly and kept whichever of 210 or more local disturbances lowered it, and r²SCAN+rVV10 relaxed it to zero stress. This record uses 2 of them.", "check_against_measurements": "We found no measured energy of solution or charge level to check these against. Ten ions' bonds in silica, two silicate glasses and As₂Se₃ were a mean of 3.7% from those in X-ray absorption, and mostly too long, which missed our mark of 3%. The measured ions have compensating charges nearby, which these lack, and six are in a glass of another composition.", "known_errors": "Cells scatter by a median 0.14 eV, and in 10 trials another seed's first search moved the stablest energy by a mean of 0.15 eV (each about 6% of a typical one), and at worst by 0.65 eV. In cells four times as large, 9 energies at charge +1 moved by a mean of 0.02 eV (about 1%), 16 at +2 by 0.10 eV (2%), and 10 at higher charges by 0.25 eV (5%), and at worst by 0.53 eV. About a tenth of charged sites have a potential that is centred away from the guest, and can be further off. VASP's r²SCAN, at the same structures, differed from 21 energies of solution by a mean of 0.04 eV (1.5%). A search twice as hard found a site over 0.1 eV lower for 16 of 81 charges, and ended that much higher for 3. Real films have rarer and deeper sites, and other defects, than a few small cells do, and their density may differ.", "film_alone": {"atoms_in_a_cell": {"O": 70, "Si": 20, "Y": 20}, "density_g_per_cm3": 4.04, "r²SCAN_permittivity_at_Γ_as_a_median_of_three_cells": {"static": 10.99, "optical": 3.09}, "gap_at_Γ_eV": {"r²SCAN": 4.9, "r²SCAN+rVV10": 4.79, "PBEsol": 4.26, "HSE06": 6.02, "DD-PBE0": 7.46}}, "definitions": "An energy of solution is that of moving one atom from its own crystal (ferromagnetic hcp Co, relaxed in each semilocal method on a dense mesh), or from the vacuum, to the lowest site found in a cell. Any electrons go to or from the middle of that method's gap. A real contact sets another Fermi level, and each eV higher adds the charge × 1 eV, so a negative energy needn't mean that the metal dissolves. A charge is the whole cell's, and needn't be the guest's oxidation state. Its images are corrected by Kumagai and Oba's scheme. Charges from −1 to +3 were tried. A learned potential relaxed over 100 starts in a cell, in its voids and its bonds, and at each charge r²SCAN relaxed the lowest few and some others. In cell 1 r²SCAN also started from low sites found there for Ru, W and Ag. In cell 2 r²SCAN also started from low sites found there for Al and Ni. The guest replaces no atom, so a slow reaction with the film could end lower. A charge has values only if r²SCAN leaves no loose electron, hole or spin in the film in at least half of the cells, though the film's own bonds may take up or give a pair of electrons. A level under 0 or over the gap lies in a band. Two of the film's atoms count as bonded up to 0.33 Å over their covalent radii's sum, unless both are Si, Ge, B or P and they share two or more N, O or C neighbours. A bond is listed as broken or made only if their distance also changes by over 0.5 Å, and a metal's contacts with metals, Si or Ge aren't listed.", "stablest_charge_at_mid-gap": {"r²SCAN": "+2", "r²SCAN+rVV10": "+2", "PBEsol": "+2", "HSE06": "+2", "DD-PBE0": "+2"}, "its_mean_energy_of_solution_eV": {"from_its_crystal": {"r²SCAN+rVV10": -0.33, "PBEsol": 1.04}, "from_the_free_atom": {"r²SCAN": -4.8, "r²SCAN+rVV10": -5.23, "PBEsol": -4.78, "HSE06": -4.82, "DD-PBE0": -5.08}}, "references'_moments_μB": {"the_free_atom": 3.0, "an_atom_of_its_crystal": {"r²SCAN": 1.8, "r²SCAN+rVV10": 1.7, "PBEsol": 1.6}}, "mean_charge_levels_over_the_valence_edge_eV": {"r²SCAN": {"+3/+2": 1.13, "+2/+1": 3.44, "+1/−1": 3.67}, "r²SCAN+rVV10": {"+3/+2": 1.13, "+2/+1": 3.44, "+1/−1": 3.66}, "PBEsol": {"+3/+2": 1.1, "+2/+1": 2.81, "+1/0": 3.06, "0/−1": 3.17}, "HSE06": {"+3/+2": 1.56, "+2/−1": 4.57}, "DD-PBE0": {"+3/+2": 2.25, "+2/−1": 5.5}}, "methods_agree_on": {"the_stablest_charge": true, "the_sign_from_its_crystal": false, "the_sign_from_the_free_atom": true}, "by_charge": {"−1": {"mean_from_its_crystal_eV": {"r²SCAN": 3.27, "r²SCAN+rVV10": 3.23, "PBEsol": 3.67}, "mean_from_the_free_atom_eV": {"r²SCAN": -1.36, "r²SCAN+rVV10": -1.66, "PBEsol": -2.15, "HSE06": -0.13, "DD-PBE0": 0.22}, "r²SCAN_lowest_sites": {"cell 1": {"from_its_crystal_eV": 3.64, "charge_correction_in_that_eV": 0.15, "film's_bonds_changed": {"broken": {"Si–O": 1}}, "neighbours_Å": "O 1.95, O 2.04, Si 2.18, O 2.19", "guest's_Bader_charge_e": 0.32, "cell's_moment_μB": 2.0, "guest's_Hirshfeld_moment_μB": 1.74, "highest_filled_level": {"over_the_film's_valence_edge_eV": 3.18, "share_on_the_guest": 0.4}, "lowest_empty_level": {"over_the_film's_valence_edge_eV": 5.15, "share_on_the_guest": 0.45}, "atoms_within_3.6_Å_of_the_guest_xyz": "O 0.93 -0.62 -1.60; O -1.86 0.84 -0.06; Si 0.80 1.73 1.05; O -0.21 -1.18 1.83; Y -1.97 0.15 1.95; Si 0.48 -2.11 -2.06; Y 2.92 0.53 -0.66; Y -1.34 2.47 -1.32; O 0.44 1.71 2.67; O 0.19 3.18 0.39; O 2.39 1.94 0.98; O 2.84 -0.98 1.43; O -1.21 -2.13 -2.26; O 0.72 -3.27 -0.98; O 1.99 1.72 -2.30; Y 0.06 -3.32 1.30"}, "cell 2": {"from_its_crystal_eV": 2.9, "charge_correction_in_that_eV": 0.18, "film's_bonds_changed": {"broken": {"Y–O": 18, "Si–O": 3}, "made": {"Y–O": 20, "Si–O": 2}}, "neighbours_Å": "O 2.10, O 2.20, Si 2.21, O 2.41", "guest's_Bader_charge_e": 0.41, "cell's_moment_μB": 2.0, "guest's_Hirshfeld_moment_μB": 1.88, "highest_filled_level": {"over_the_film's_valence_edge_eV": 3.04, "share_on_the_guest": 0.87}, "atoms_within_3.6_Å_of_the_guest_xyz": "O 2.04 0.28 0.42; O 0.07 1.76 -1.32; Si -1.98 -0.96 -0.19; O 0.44 -1.07 -2.12; O 0.37 -1.94 1.61; Y 1.53 2.42 0.12; O -0.30 2.57 1.35; Y 2.67 -0.85 -1.35; O -1.90 -2.49 0.58; O -2.43 -1.23 -1.77; Y -1.80 2.76 -0.35; Si -1.11 -2.54 1.99; Y 0.24 0.80 -3.33; O -3.45 -0.40 0.42; Si 1.90 -2.47 1.65"}}}, "0": {"mean_from_its_crystal_eV": {"r²SCAN": 2.06, "r²SCAN+rVV10": 1.98, "PBEsol": 2.64}, "mean_from_the_free_atom_eV": {"r²SCAN": -2.57, "r²SCAN+rVV10": -2.91, "PBEsol": -3.18, "HSE06": -1.64, "DD-PBE0": -1.43}, "r²SCAN_lowest_sites": {"cell 1": {"from_its_crystal_eV": 2.1, "film's_bonds_changed": {"broken": {"Y–O": 8, "Si–O": 1}, "made": {"Y–O": 6, "Si–O": 1}}, "neighbours_Å": "O 1.85, O 1.91, O 2.12", "guest's_Bader_charge_e": 0.72, "cell's_moment_μB": 3.0, "guest's_Hirshfeld_moment_μB": 1.88, "atoms_within_3.6_Å_of_the_guest_xyz": "O -0.99 -0.64 1.43; O 1.59 0.76 -0.73; O 0.89 -1.62 -1.03; O -0.41 0.91 -2.63; Y 2.76 -0.95 0.17; Y 0.55 0.17 3.00; O -0.31 3.05 -0.15; O 2.47 0.53 1.88; Y -1.77 -2.57 0.44; Y 1.82 -0.12 -2.81; Y -2.76 0.78 1.79; Si 0.29 -2.67 -2.10; O -1.00 1.71 2.85; Y 1.77 2.86 -1.00; O -2.90 2.03 -0.02"}, "cell 2": {"from_its_crystal_eV": 2.01, "film's_bonds_changed": {"broken": {"Y–O": 17, "Si–O": 3}, "made": {"Y–O": 20, "Si–O": 2}}, "neighbours_Å": "O 2.06, O 2.06, O 2.10, Si 2.18, O 2.25", "guest's_Bader_charge_e": 0.56, "cell's_moment_μB": 1.0, "guest's_Hirshfeld_moment_μB": 1.14, "highest_filled_level": {"over_the_film's_valence_edge_eV": 2.0, "share_on_the_guest": 0.87}, "lowest_empty_level": {"over_the_film's_valence_edge_eV": 3.79, "share_on_the_guest": 0.48}, "atoms_within_3.6_Å_of_the_guest_xyz": "O -0.23 1.71 -1.14; O 1.96 0.51 0.39; O 0.20 -1.54 1.42; Si -2.03 -0.73 -0.28; O 0.34 -0.85 -2.05; Y 1.30 2.60 0.15; Y 2.61 -0.58 -1.40; O -2.07 -2.19 0.59; O -0.54 2.85 1.34; Si 1.75 -2.15 1.59; Si -1.26 -2.19 1.98; O -2.51 -0.96 -1.83; O -3.33 0.12 0.33; O 2.61 -2.17 0.23; Y 0.07 0.96 -3.38"}}}, "+1": {"mean_from_its_crystal_eV": {"r²SCAN": 0.82, "r²SCAN+rVV10": 0.71, "PBEsol": 1.71}, "mean_from_the_free_atom_eV": {"r²SCAN": -3.8, "r²SCAN+rVV10": -4.19, "PBEsol": -4.11, "HSE06": -3.19, "DD-PBE0": -3.13}, "r²SCAN_lowest_sites": {"cell 1": {"from_its_crystal_eV": 0.63, "charge_correction_in_that_eV": 0.06, "film's_bonds_changed": {"broken": {"Y–O": 8, "Si–O": 1}, "made": {"Y–O": 6, "Si–O": 1}}, "neighbours_Å": "O 1.85, O 1.91, O 2.14", "guest's_Bader_charge_e": 0.73, "cell's_moment_μB": 2.0, "guest's_Hirshfeld_moment_μB": 1.89, "highest_filled_level": {"over_the_film's_valence_edge_eV": 2.81, "share_on_the_guest": 0.83}, "atoms_within_3.6_Å_of_the_guest_xyz": "O -0.98 -0.64 1.44; O 1.57 0.77 -0.77; O 0.90 -1.63 -1.05; O -0.52 0.88 -2.69; Y 2.75 -0.94 0.16; O -0.29 3.04 -0.20; Y 0.57 0.17 3.02; O 2.44 0.55 1.86; Y -1.75 -2.57 0.43; Y 1.80 -0.12 -2.82; Y -2.75 0.76 1.81; Si 0.29 -2.68 -2.12; O -0.99 1.72 2.85; O -2.88 2.04 0.03; Y 1.82 2.87 -1.04"}, "cell 2": {"from_its_crystal_eV": 1.02, "charge_correction_in_that_eV": 0.11, "film's_bonds_changed": {"broken": {"Y–O": 20, "Si–O": 1}, "made": {"Y–O": 20, "Si–O": 2}}, "neighbours_Å": "O 1.96, O 1.98, O 2.06", "guest's_Bader_charge_e": 0.85, "cell's_moment_μB": 2.0, "guest's_Hirshfeld_moment_μB": 1.97, "highest_filled_level": {"over_the_film's_valence_edge_eV": 2.86, "share_on_the_guest": 0.88}, "atoms_within_3.6_Å_of_the_guest_xyz": "O 1.59 0.41 -1.06; O -0.43 -0.45 1.88; O -0.23 -1.73 -1.11; O -1.00 2.26 0.94; O -2.13 0.31 -1.55; Y 0.77 1.24 2.69; Si -1.72 -1.36 2.14; Y 3.00 -0.78 0.18; O -0.49 2.58 -1.73; O -2.44 -1.86 0.78; O 2.65 0.88 1.63; Si 0.49 -3.14 -0.84; Si 2.57 1.67 -1.33; Y -0.92 -1.04 -3.07; Si -0.92 3.26 -0.31; O 2.03 -2.84 -0.34"}}}, "+2": {"mean_from_its_crystal_eV": {"r²SCAN+rVV10": -0.33, "PBEsol": 1.04}, "mean_from_the_free_atom_eV": {"r²SCAN": -4.8, "r²SCAN+rVV10": -5.23, "PBEsol": -4.78, "HSE06": -4.82, "DD-PBE0": -5.08}, "r²SCAN_lowest_sites": {"cell 1": {"from_its_crystal_eV": 0.1, "charge_correction_in_that_eV": 0.55, "film's_bonds_changed": {"broken": {"Y–O": 10, "Si–O": 1}, "made": {"Y–O": 7, "Si–O": 1}}, "neighbours_Å": "O 1.93, O 2.04, O 2.11, O 2.12, O 2.27", "guest's_Bader_charge_e": 1.32, "cell's_moment_μB": 3.0, "guest's_Hirshfeld_moment_μB": 2.63, "highest_filled_level": {"over_the_film's_valence_edge_eV": 1.11, "share_on_the_guest": 0.82}, "lowest_empty_level": {"over_the_film's_valence_edge_eV": 3.14, "share_on_the_guest": 0.83}, "atoms_within_3.6_Å_of_the_guest_xyz": "O 1.88 0.24 -0.37; O -0.63 -0.88 1.73; O -0.11 2.10 0.19; O -0.44 0.40 -2.03; O 0.79 -2.10 -0.31; Si -1.64 2.56 -0.03; O -2.73 1.47 0.47; Y 2.06 2.40 -0.61; Y 2.17 -0.65 -2.37; Y -1.32 -2.90 0.95; Y 2.91 -1.50 0.70; O 2.50 0.08 2.28; Si -1.14 1.68 -2.73; Y -2.57 0.30 2.33; Si 0.45 -3.14 -1.52"}, "cell 2": {"charge_correction_in_that_eV": 0.18, "film's_bonds_changed": {"broken": {"Y–O": 29, "Si–O": 1}, "made": {"Y–O": 26, "Si–O": 2}}, "neighbours_Å": "O 1.98, O 2.02, O 2.04, O 2.11, O 2.20", "guest's_Bader_charge_e": 1.39, "cell's_moment_μB": 3.0, "guest's_Hirshfeld_moment_μB": 2.66, "highest_filled_level": {"over_the_film's_valence_edge_eV": 1.29, "share_on_the_guest": 0.82}, "lowest_empty_level": {"over_the_film's_valence_edge_eV": 3.43, "share_on_the_guest": 0.83}, "atoms_within_3.6_Å_of_the_guest_xyz": "O -0.40 1.91 -0.35; O 0.76 -1.00 1.58; O 1.56 -0.13 -1.31; O -1.32 -1.10 -1.22; O -1.75 0.40 1.27; Si 0.21 2.86 0.78; O 0.27 1.97 2.21; Si 3.02 0.43 -0.78; O 3.00 0.51 0.83; Y -2.96 1.10 -0.45; Si -1.35 1.07 2.69; Si 0.87 -0.76 3.18; Si -2.53 -2.16 -0.89; Y 2.83 -1.72 1.14; O -2.04 1.54 -2.40; Y -1.17 -0.31 -3.31"}}}, "+3": {"mean_from_its_crystal_eV": {"r²SCAN+rVV10": 0.93, "PBEsol": 2.07}, "mean_from_the_free_atom_eV": {"r²SCAN+rVV10": -3.96, "PBEsol": -3.75, "HSE06": -3.37, "DD-PBE0": -3.61}, "r²SCAN_lowest_sites": {"cell 1": {"from_its_crystal_eV": 1.42, "charge_correction_in_that_eV": 1.14, "film's_bonds_changed": {"broken": {"Y–O": 9, "Si–O": 1}, "made": {"Y–O": 5, "Si–O": 1}}, "neighbours_Å": "O 1.82, O 1.83, O 2.04, O 2.10, O 2.20", "guest's_Bader_charge_e": 1.64, "cell's_moment_μB": 4.0, "guest's_Hirshfeld_moment_μB": 3.0, "highest_filled_level": {"over_the_film's_valence_edge_eV": -0.57, "share_on_the_guest": 0.62}, "lowest_empty_level": {"over_the_film's_valence_edge_eV": 1.15, "share_on_the_guest": 0.77}, "atoms_within_3.6_Å_of_the_guest_xyz": "O -0.72 -0.78 1.48; O 1.77 0.35 -0.31; O -0.51 0.42 -1.94; O -0.19 2.08 0.23; O 0.91 -1.95 -0.46; Si -1.71 2.60 0.03; Y 2.11 -0.64 -2.35; O -2.82 1.54 0.53; Y 2.00 2.52 -0.60; Y 2.91 -1.45 0.73; O 2.47 0.16 2.28; Si -1.19 1.72 -2.66; Si 0.43 -3.07 -1.54; Y -1.60 -3.03 0.92; Y -2.65 0.37 2.38"}, "cell 2": {"charge_correction_in_that_eV": 0.69, "film's_bonds_changed": {"broken": {"Y–O": 29, "Si–O": 1}, "made": {"Y–O": 23, "Si–O": 2}}, "neighbours_Å": "O 1.80, O 1.91, O 2.04, O 2.06, O 2.08", "guest's_Bader_charge_e": 1.71, "cell's_moment_μB": 4.0, "guest's_Hirshfeld_moment_μB": 3.04, "highest_filled_level": {"over_the_film's_valence_edge_eV": -0.7, "share_on_the_guest": 0.27}, "lowest_empty_level": {"over_the_film's_valence_edge_eV": 0.84, "share_on_the_guest": 0.75}}}}}, "doubts": ["Some of these results are doubtful; see the notes after them."], "notes_on_the_results": {"doubts": ["At charge 0 in cell 1, in r²SCAN, r²SCAN+rVV10, PBEsol, HSE06 and DD-PBE0, an electron lies in the film, away from the guest.", "At charge +1 in cell 2, the film ends 0.58 eV lower in r²SCAN once the guest is taken out again, and that gain isn't counted.", "At charge +2 in cell 2, a site that was lower only by the film's own settling was passed over."]}, "run_times": ["the guest's starting places, by geometry alone, 2 runs: 35 to 36 s each on 4 vCPUs (Intel Xeon).", "relaxations with a learned potential, and not DFT, 20 runs (111 atoms): 6 to 32 s each on one shared H100.", "relaxations at each charge, in r²SCAN at the searches' cutoff, in our DFT code, 2 runs (111 atoms): 382 to 399 s each on one H100.", "relaxations at each charge, in r²SCAN at the searches' cutoff, in our DFT code, 12 runs (111 atoms): 1,013 to 3,084 s each on 4 vCPUs (AMD EPYC, AMD EPYC 9755).", "relaxations of the film with the guest taken out, in r²SCAN at the searches' cutoff, in our DFT code, 13 runs (110 atoms): 172 to 721 s each on 4 vCPUs (AMD EPYC 9755).", "single points in r²SCAN, with the search for lower states, in our DFT code, 12 runs (110 atoms): 64 to 494 s each on 8 vCPUs (AMD EPYC 9755).", "single points in r²SCAN, then r²SCAN+rVV10, then PBEsol, with the search for lower states, in our DFT code, 12 runs (110 to 111 atoms): 135 to 527 s each on 8 vCPUs (AMD EPYC 9755, Intel Xeon).", "single points in HSE06, then DD-PBE0, with the search for lower states, in our DFT code, 2 runs (110 atoms): 15 to 20 s each on one H200.", "single points in HSE06, then DD-PBE0, with the search for lower states, in our DFT code, 10 runs (111 atoms): 36 to 60 s each on one H100.", "the free atom in r²SCAN, in our DFT code (1 atoms): 367 s on 8 vCPUs (AMD EPYC).", "the free atom in r²SCAN+rVV10, in our DFT code (1 atoms): 169 s on 8 vCPUs (AMD EPYC).", "the free atom in PBEsol, in our DFT code (1 atoms): 37 s on 8 vCPUs (AMD EPYC).", "the free atom in HSE06, in our DFT code (1 atoms): 197 s on 8 vCPUs (AMD EPYC).", "the free atom in DD-PBE0, in our DFT code (1 atoms): 268 s on 8 vCPUs (AMD EPYC).", "the guest's own crystal, relaxed in r²SCAN, in our DFT code (2 atoms): 24 s on 8 vCPUs (AMD EPYC).", "the guest's own crystal, relaxed in r²SCAN+rVV10, in our DFT code (2 atoms): 17 s on 8 vCPUs (AMD EPYC).", "the guest's own crystal, relaxed in PBEsol, in our DFT code (2 atoms): 10 s on 8 vCPUs (AMD EPYC)."]}